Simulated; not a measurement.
{"film": "amorphous In–Ga–Zn oxide (In:Ga:Zn = 2:1:1)", "defect": "one added H", "series": "Added H atoms in amorphous In–Ga–Zn oxide (In:Ga:Zn = 2:1:1), from site to site", "method": "Plane-wave PAW DFT in our DFT code, at the one k-point (¼, ¼, ¼) and at the film's own fixed lattice. r²SCAN found the structures, with the middle of a smooth cutoff at 330 eV in the searches and then at 540 eV. HSE06, DD-PBE0 and HISS are single points at those structures, at 510 eV. DD-PBE0 has 1/ε∞ = 0.267 of exact exchange, by the film's calculated ε∞, and HISS is a double range-separated hybrid. An even number of electrons was relaxed without spin, and then tested for a lower magnetic state in r²SCAN, but in the hybrids only at saddles with a narrow gap. \"HSE06, relaxed\" is no single point, but has each structure converged again in HSE06. At each charge DFT relaxed starting structures about the site, and for a full shell that stayed there a learned potential proposed more. The lowest form at the site was taken, which needn't be the lowest in the cell. Where hops were searched, it then settled, step by step, into any lower minimum that it reaches with its electrons kept, either over less than 0.2 eV or, if that minimum is no hop away, by a way no higher than its lowest hop. Values are for the settled form unless they say otherwise. H was searched throughout one sphere, of radius 3.5 Å about an O, so its forms lie at different places. At +1 it's a hydroxyl. At −1 it was searched as H⁻ on metal, and separately as a hydroxyl beside two electrons that metals trap within 4.2 Å of the H, and a level takes the lower of those in each method unless it says otherwise. That second search mostly began by drawing two metals together as the O between them made way. It had no learned potential, hops or settling, so how fast its form arises is unknown, and charge 0 wasn't started from it. A hop moves an O or H by over 1.5 Å to another site, or changes what an H is bonded to. It keeps any trapped electrons at every minimum and saddle on its way, and in r²SCAN has a barrier back of at least 0.15 eV. Its barrier is r²SCAN's highest saddle over the start, with no zero-point energy or correction for images. Where it has several, those within 0.1 eV of that one were tested too, and some lower ones, as where its prefactor is large. Its rate adds the waiting time over any of them that lengthens the wait by a quarter or more in some method. An untested one may still be the slowest. A rate is along that one way, and counts no time in any minimum but the start. A hop's end may fall further. A single hop may be undone, so these aren't the activation energies of diffusion. Climbing-image nudged elastic bands (NEBs) ran towards the likeliest neighbouring minima. A saddle was sought at each hump, and any that converged was relaxed down both sides, until saddles, or NEBs with no hump, joined the two ends, or a few rounds had run. The lowest hops found are given, with each sort of end in turn. Rates are from harmonic transition-state theory with quantum modes and no thermal expansion, times Skodje and Truhlar's tunnelling factor for a parabolic barrier. A prefactor is one saddle's rate divided by exp(−barrier/kT), so it includes the zero-point energy, which the barrier leaves out. Every method's rate has r²SCAN's prefactor, in which any other mode within 15 cm⁻¹ of zero counts as 15. The modes are the whole cell's, at the lower cutoff. Structures and charges are r²SCAN's. In, Ga and Zn count as bonded to O within 2.65, 2.35 and 2.5 Å, and to H within 2.45, 2.2 and 2.25. A bond to O is broken or made if it passes that by 0.15 Å on both sides. Coordinates are in Å from the O, the vacant site, the H or the middle of two H.", "film's_making": "The film is modelled by 8 cubic, periodic and stoichiometric cells of 171 atoms, with no surface and no hydrogen of their own. A learned potential cooled each from a melt, at 10 K/ps from 1,900 to 700 K, at no pressure. r²SCAN relaxed the cells to zero pressure, though a cube keeps a shear stress of about 1 GPa, and aged them: it put a vacancy (neutral, and +2) or a proton at each O, or a hydride beside each metal atom, relaxed, undid that and relaxed again, and kept any form that was over 0.04 eV lower with no O–O or metal–metal bond. A wider search can still find lower ones. A sputtered or ALD film isn't made so, and its structure may differ.", "known_errors": "At 34 sites r²SCAN's search was repeated with twice the effort and another seed. Of their 50 lowest barriers, 37 stayed within 0.05 eV. The rest moved by a median of 24%, and three several-fold, mostly as the defect began in another form. At the full cutoff and with opposite finite differences, 12 hops' r²SCAN prefactors moved by 0.08 of a decade (root mean square; 20%), but the harmonic approximation itself wasn't tested. Converged again in cells eight times as large, in r²SCAN at the lower cutoff, 61 barriers moved by 0.10 eV (root mean square; 12% of their mean), and most where the defect rearranges the film widely. Nine more had saddles whose filled level lay over r²SCAN's conduction edge or within 0.3 eV of it, and at least four of those ionised. Even with their electrons kept at the defect, the nine fell by 25% on average (17% in HSE06 at those structures), and two by over 75%. At the same structures, 31 r²SCAN barriers differed in VASP by 0.05 eV (root mean square; 6%). Against the RPA at the same structures, 36 barriers of defects with H were on average 12% lower in r²SCAN, and 7 to 8% in HSE06 and DD-PBE0, while HISS's scattered by 12%. For 24 of bare vacancies, the root mean square difference was 5% in HSE06 and DD-PBE0, 10% in r²SCAN and 14% in HISS. ", "lab_check": "We found no measurement of single hops in a film, or of H⁻'s, so only H⁺'s long-range diffusion was tested. For H⁺ in crystalline In₂O₃, HSE06's diffusivity at 450 °C was 6 times the measured one, within our bar of 30 times, but its activation energy was 44% (0.21 eV) too high, which misses our bar of 25%. In amorphous InGaZnO₄, HSE06's diffusivity (a geometric mean of eight cells) was off from four measured ones by a factor of 12 (from the logarithms' root mean square), within the bar of 30, being about 12 times too low at 100 °C and 19 times too high at 400. Its activation energy was 54% (0.44 eV) over the slope through those four, which misses the bar of 25%, and the other methods' were 46 to 68% over. The search was widened after the first comparison, in which HSE06 had a factor of 14 and 61%. The four are from one study, by way of a later paper's figure, of films rich in H whose ratio we took to be 1:1:1, and don't lie on one line: deuterium's slope up to 200 °C is 0.89 eV, and H's from 300 °C is 1.29. In crystalline ZnO, where we set no bar as measured slopes disagree, HSE06's diffusivity at 300 °C was about 85 times two measured ones, which traps may lower. Models of films' anneals and transistors' drift that were built on like calculations have missed their tests against measurements.", "cell": {"atoms": "In36 Ga18 Zn18 O99", "side_Å": 13.01, "film's_density_g/cm³": 6.1}, "site": "cell 2, site 84, an O that was chosen at random, apart from its cell's others", "charges": [{"charge": "+1", "start": {"hydrogen_is": "a hydroxyl", "hydrogen": [{"nearest_O_Å": 0.996, "next_O_Å": 1.68, "between_those_O_Å": 2.67, "nearest_O's_metals": "Zn at 2.02 Å (4 O), Zn at 2.09 Å (5 O), In at 2.17 Å (6 O)", "Bader_charge_e": 0.61}]}, "search": "28 relaxations at neighbouring places, 52 NEBs and 71 saddles", "hops": [{"hop": "the proton moves to another O", "saddles_on_the_way": 1, "H_moves_Å": [0.56], "film's_change": {"furthest_move": "O by 0.94 Å", "move_over_0.5_Å": "4 O, 1 In, 2 Zn and 1 Ga", "bonds_broken": "4 In–O, 1 Ga–O and 2 Zn–O", "bonds_made": "3 In–O, 2 Ga–O and 2 Zn–O"}, "saddle": {"its_unstable_mode_moves_most": "O", "hydrogen": [{"nearest_O_Å": 1.032, "next_O_Å": 1.67, "between_those_O_Å": 2.7, "nearest_O's_metals": "Ga at 1.97 Å (4 O), In at 2.17 Å (5 O)", "Bader_charge_e": 0.63}], "moving_O's_metals": "Zn at 1.86 Å (4 O), Zn at 1.90 Å (5 O)", "atoms_within_3.5_Å_of_the_moving_O_xyz": "O 0.00 0.00 0.00; H -0.98 0.72 -1.15; Zn -0.58 1.14 1.35; Zn 0.83 -1.42 -0.94; Ga -0.48 -1.83 1.70; O -1.64 1.16 -1.80; O -2.00 -0.73 1.67; O 2.64 -0.90 0.16; O -1.23 -1.98 -2.03; O 0.53 -2.99 0.61; In 2.34 1.39 -1.54; O 1.03 0.46 -2.92; O -1.56 2.65 0.69", "imaginary_wavenumber_cm⁻¹": 186}, "end": {"hydrogen_is": "a hydroxyl", "hydrogen": [{"nearest_O_Å": 0.979, "next_O_Å": 2.26, "between_those_O_Å": 3.23, "nearest_O's_metals": "Ga at 2.00 Å (4 O), In at 2.22 Å (5 O), In at 2.61 Å (6 O)", "Bader_charge_e": 0.6}]}, "end_over_the_start_eV": {"r²SCAN": 0.87, "HSE06": 0.86, "DD-PBE0": 0.85, "HISS": 0.85}, "barrier_eV": {"r²SCAN": 1.29, "HSE06": 1.36, "DD-PBE0": 1.38, "HISS": 1.53, "HSE06, relaxed": 1.36}, "barrier's_range_across_methods": {"eV": 0.25, "percent_of_their_mean": 18}, "repeats": [{"method": "Exact exchange with RPA correlation in our DFT code, on r²SCAN's orbitals, with a screening cutoff of 200 eV and at the same k-point and structures. The program warns of so coarse a mesh, but in one InGaZnO₄ cell a 2×2×2 one moved a level and two barriers by under 0.01 eV (about 1% of a barrier).", "barrier_eV": 1.37}], "zero-point_change_eV": -0.05, "rates": {"100 °C": {"prefactor_THz": 25.0, "log10_of_the_rate_per_second": {"r²SCAN": -4.0, "HSE06": -5.0, "DD-PBE0": -5.3, "HISS": -7.3, "HSE06, relaxed": -5.0}, "range_in_decades": 3.3, "H's_rate_over_D's": 1.3}, "250 °C": {"prefactor_THz": 18.0, "log10_of_the_rate_per_second": {"r²SCAN": 0.9, "HSE06": 0.1, "DD-PBE0": 0.0, "HISS": -1.5, "HSE06, relaxed": 0.1}, "range_in_decades": 2.4, "H's_rate_over_D's": 1.2}, "400 °C": {"prefactor_THz": 15.0, "log10_of_the_rate_per_second": {"r²SCAN": 3.6, "HSE06": 3.0, "DD-PBE0": 2.8, "HISS": 1.7, "HSE06, relaxed": 3.0}, "range_in_decades": 1.8, "H's_rate_over_D's": 1.2}}, "notes": ["At the end, relaxing in HSE06 led to another structure, with a move of 1.0 Å, so that has no value."]}, {"hop": "the proton moves to another O", "saddles_on_the_way": 1, "H_moves_Å": [1.99], "film's_change": {"furthest_move": "O by 0.84 Å", "move_over_0.5_Å": "2 O", "bonds_broken": "2 In–O and 1 Zn–O", "bonds_made": "2 In–O and 1 Zn–O"}, "saddle": {"its_unstable_mode_moves_most": "H", "hydrogen": [{"nearest_O_Å": 1.142, "next_O_Å": 1.34, "between_those_O_Å": 2.43, "nearest_O's_metals": "Zn at 1.96 Å (4 O), In at 2.15 Å (6 O), In at 2.22 Å (6 O)", "Bader_charge_e": 0.61}], "atoms_within_3.5_Å_of_the_moving_H_xyz": "H 0.00 0.00 0.00; O 0.33 0.90 -0.61; O 0.11 -1.22 0.56; In 1.97 -0.60 -0.72; Zn -1.06 -0.91 2.02; In -0.47 0.25 -2.50; Zn 0.92 2.41 0.50; O -2.11 0.62 1.44; O 0.64 -1.52 -2.16; O -2.29 -0.47 -1.47; Zn 0.29 -2.94 -0.35; O 2.88 0.05 1.01; Ga -2.98 0.67 -0.16; O 0.50 2.11 2.46", "imaginary_wavenumber_cm⁻¹": 714}, "end": {"hydrogen_is": "a hydroxyl", "hydrogen": [{"nearest_O_Å": 0.989, "next_O_Å": 1.83, "between_those_O_Å": 2.81, "nearest_O's_metals": "Zn at 2.03 Å (4 O), In at 2.19 Å (6 O), In at 2.30 Å (6 O)", "Bader_charge_e": 0.6}]}, "end_over_the_start_eV": {"r²SCAN": 0.65, "HSE06": 0.73, "DD-PBE0": 0.74, "HISS": 0.82, "HSE06, relaxed": 0.74}, "barrier_eV": {"r²SCAN": 1.31, "HSE06": 1.34, "DD-PBE0": 1.35, "HISS": 1.41, "HSE06, relaxed": 1.37}, "barrier's_range_across_methods": {"eV": 0.1, "percent_of_their_mean": 7}, "zero-point_change_eV": -0.1, "rates": {"100 °C": {"prefactor_THz": 19.0, "log10_of_the_rate_per_second": {"r²SCAN": -4.4, "HSE06": -4.8, "DD-PBE0": -4.9, "HISS": -5.8, "HSE06, relaxed": -5.2}, "range_in_decades": 1.3, "H's_rate_over_D's": 3.6}, "250 °C": {"prefactor_THz": 6.9, "log10_of_the_rate_per_second": {"r²SCAN": 0.2, "HSE06": -0.1, "DD-PBE0": -0.1, "HISS": -0.8, "HSE06, relaxed": -0.3}, "range_in_decades": 1.0, "H's_rate_over_D's": 2.5}, "400 °C": {"prefactor_THz": 4.1, "log10_of_the_rate_per_second": {"r²SCAN": 2.8, "HSE06": 2.6, "DD-PBE0": 2.5, "HISS": 2.1, "HSE06, relaxed": 2.4}, "range_in_decades": 0.7, "H's_rate_over_D's": 2.0}}}]}, {"charge": "−1", "start": {"hydrogen_is": "H on metal", "hydrogen": [{"nearest_O_Å": 2.453, "its_metals": "Zn at 1.62 Å (3 O), Ga at 1.83 Å (4 O)", "Bader_charge_e": -0.46}]}, "search": "22 relaxations at neighbouring places, 12 NEBs and 18 saddles", "ionising": "It can give electrons to the conduction band, as it becomes a hydroxyl. In r²SCAN the lowest such way found has its top 0.88 eV over the start. That is only an upper bound, and has no rate, since the band lies well over its true edge at this k-point.", "hops": [{"hop": "H moves among the metals", "saddles_on_the_way": 1, "H_moves_Å": [2.99], "film's_change": {"furthest_move": "O by 0.65 Å", "move_over_0.5_Å": "3 O", "bonds_made": "1 In–O and 1 Zn–O"}, "saddle": {"its_unstable_mode_moves_most": "H", "hydrogen": [{"nearest_O_Å": 2.377, "its_metals": "In at 1.78 Å (5 O)", "Bader_charge_e": -0.39}], "atoms_within_3.5_Å_of_the_moving_H_xyz": "H 0.00 0.00 0.00; In 0.25 0.32 1.74; O -1.69 0.02 -1.67; Ga 2.01 0.81 -0.98; O 2.06 0.89 0.80; O -1.76 -1.01 1.26; O 1.18 -0.45 -2.07; Ga -1.86 -1.46 -0.56; Zn -1.73 1.67 -0.75; Zn 1.05 -2.24 -1.14; O -1.55 1.94 1.22; O -0.81 -2.84 -1.25; Zn -0.75 -0.66 -3.25; O 1.28 -1.21 2.99; O 1.74 2.39 -1.86; O 1.73 -2.99 0.59", "imaginary_wavenumber_cm⁻¹": 279}, "end": {"hydrogen_is": "H on metal", "hydrogen": [{"nearest_O_Å": 2.472, "its_metals": "Zn at 1.68 Å (3 O), In at 2.01 Å (5 O)", "Bader_charge_e": -0.46}]}, "end_over_the_start_eV": {"r²SCAN": 0.41, "HSE06": 0.44, "DD-PBE0": 0.44, "HISS": 0.48, "HSE06, relaxed": 0.44}, "barrier_eV": {"r²SCAN": 0.7, "HSE06": 0.66, "DD-PBE0": 0.66, "HISS": 0.71, "HSE06, relaxed": 0.67}, "barrier's_range_across_methods": {"eV": 0.05, "percent_of_their_mean": 8}, "repeats": [{"method": "Exact exchange with RPA correlation in our DFT code, on r²SCAN's orbitals, with a screening cutoff of 200 eV and at the same k-point and structures. The program warns of so coarse a mesh, but in one InGaZnO₄ cell a 2×2×2 one moved a level and two barriers by under 0.01 eV (about 1% of a barrier).", "barrier_eV": 0.63}], "zero-point_change_eV": -0.02, "rates": {"100 °C": {"prefactor_THz": 12.0, "log10_of_the_rate_per_second": {"r²SCAN": 3.6, "HSE06": 4.2, "DD-PBE0": 4.1, "HISS": 3.5, "HSE06, relaxed": 4.1}, "range_in_decades": 0.7, "H's_rate_over_D's": 1.3}, "250 °C": {"prefactor_THz": 11.0, "log10_of_the_rate_per_second": {"r²SCAN": 6.3, "HSE06": 6.7, "DD-PBE0": 6.7, "HISS": 6.2, "HSE06, relaxed": 6.6}, "range_in_decades": 0.5, "H's_rate_over_D's": 1.3}, "400 °C": {"prefactor_THz": 11.0, "log10_of_the_rate_per_second": {"r²SCAN": 7.8, "HSE06": 8.1, "DD-PBE0": 8.1, "HISS": 7.7, "HSE06, relaxed": 8.0}, "range_in_decades": 0.4, "H's_rate_over_D's": 1.3}}}, {"hop": "H moves among the metals", "saddles_on_the_way": 1, "H_moves_Å": [3.89], "film's_change": {"furthest_move": "Zn by 0.83 Å", "move_over_0.5_Å": "1 Zn and 1 O"}, "saddle": {"its_unstable_mode_moves_most": "H", "hydrogen": [{"nearest_O_Å": 2.082, "its_metals": "Zn at 1.54 Å (2 O)", "Bader_charge_e": -0.39}], "atoms_within_3.5_Å_of_the_moving_H_xyz": "H 0.00 0.00 0.00; Zn -0.45 0.19 -1.46; O 0.11 0.59 1.99; In 1.59 -1.01 1.58; In -1.78 -0.18 1.76; O 0.17 -2.48 0.82; O -0.18 -1.51 -2.19; O -1.43 1.65 -2.03; Ga -0.31 -2.88 -0.96; In 0.39 2.61 1.70; O 0.98 3.03 -0.81; O 3.26 -0.70 0.43", "imaginary_wavenumber_cm⁻¹": 422}, "end": {"hydrogen_is": "H on metal", "hydrogen": [{"nearest_O_Å": 2.53, "its_metals": "Zn at 1.67 Å (3 O), In at 1.93 Å (5 O)", "Bader_charge_e": -0.45}]}, "end_over_the_start_eV": {"r²SCAN": -0.26, "HSE06": -0.28, "DD-PBE0": -0.29, "HISS": -0.32, "HSE06, relaxed": -0.27}, "barrier_eV": {"r²SCAN": 0.9, "HSE06": 0.86, "DD-PBE0": 0.85, "HISS": 0.77, "HSE06, relaxed": 0.88}, "barrier's_range_across_methods": {"eV": 0.13, "percent_of_their_mean": 15}, "zero-point_change_eV": 0.01, "rates": {"100 °C": {"prefactor_THz": 2.3, "log10_of_the_rate_per_second": {"r²SCAN": 0.2, "HSE06": 0.7, "DD-PBE0": 0.9, "HISS": 1.9, "HSE06, relaxed": 0.5}, "range_in_decades": 1.7, "H's_rate_over_D's": 1.5}, "250 °C": {"prefactor_THz": 2.5, "log10_of_the_rate_per_second": {"r²SCAN": 3.8, "HSE06": 4.1, "DD-PBE0": 4.2, "HISS": 5.0, "HSE06, relaxed": 3.9}, "range_in_decades": 1.2, "H's_rate_over_D's": 1.4}, "400 °C": {"prefactor_THz": 2.7, "log10_of_the_rate_per_second": {"r²SCAN": 5.7, "HSE06": 6.0, "DD-PBE0": 6.1, "HISS": 6.6, "HSE06, relaxed": 5.8}, "range_in_decades": 0.9, "H's_rate_over_D's": 1.4}}}]}], "note_on_the_runs": "A run of rough relaxations has up to four, with the time of all and the steps of the longest.", "run_times": ["rough r²SCAN relaxations of a search, in our DFT code, 14 runs (172 atoms): 153 to 600 s each on 8 vCPUs (AMD EPYC, Intel Xeon).", "rough r²SCAN bands, with their saddles and descents, in our DFT code, 64 runs (172 atoms): 174 to 2,815 s each on 8 vCPUs (AMD EPYC).", "r²SCAN saddle search and single point, in our DFT code, 5 runs (172 atoms): 291 to 778 s each on 8 vCPUs (AMD EPYC).", "single points in HSE06, DD-PBE0, HISS, with the search for lower states, in our DFT code, 6 runs (172 atoms): 42 to 61 s each on one H200.", "HSE06 saddle search and single point, in our DFT code, 4 runs (172 atoms): 30 to 43 s each on one H200.", "r²SCAN relaxation and single point, in our DFT code, 4 runs (172 atoms): 196 to 246 s each on 8 vCPUs (AMD EPYC).", "single points in HSE06, DD-PBE0, HISS, with the search for lower states, in our DFT code, 2 runs (172 atoms): 45 to 50 s each on one H100.", "HSE06 relaxation and single point, in our DFT code, 4 runs (172 atoms): 25 to 31 s each on one H200.", "the whole cell's rough r²SCAN force constants, by finite differences, in our DFT code, 6 runs (172 atoms): 163 to 235 s each on one H200.", "single point with r²SCAN, then the RPA, in our DFT code, 3 runs (172 atoms): 88 to 91 s each on one H200.", "single point with r²SCAN, then the RPA, in our DFT code (172 atoms): 101 s on one H100."]}